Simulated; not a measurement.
{"formula": "LiAlO2", "space_group": "P4_12_12", "property": "relaxed structure and ground state", "method": {"name": "r²SCAN0", "program": "dft", "in_general": "The crystal is relaxed with density functional theory in a plane-wave PAW code, using r²SCAN0, a hybrid of r²SCAN with a quarter of exact exchange, with spin. DFT starts from a learned potential's guess (PET-MAD or PET-OMat) where that lies near the starting structure, and from the starting structure too where the guess goes far. A few collinear magnetic orders are tried wherever a moment survives, and the relaxation keeps the starting symmetry unless such an order lowers it. All this is at 0 K, for perfectly ordered crystals, without zero-point energy, spin–orbit coupling, a Hubbard U or long-range dispersion forces. Here r²SCAN relaxes each crystal first and searches its magnetic orders. r²SCAN0 then relaxes it again on a coarser k-mesh, and its energy is corrected to the usual mesh by the change that r²SCAN shows between the two. In HSE06, where we tested it, that leaves an error of about 2 meV per atom in an insulator, and up to 20 in a metal. Where both functionals give a crystal no moments and a gap of over 0.15 eV, and r²SCAN shows that the coarser mesh displaces its structure, that is corrected in the same way."}, "values": {"volume_Å3_per_atom": 10.21, "density_g_per_cm3": 2.68, "formation_energy_eV_per_atom": -3.013, "band_gap_eV": 7.83, "least_direct_gap_eV": 7.83, "magnetic_order": "none"}, "structure": {"cell": {"a": 5.131, "c": 6.204}, "sites": [["Li", "4a", 0.1863, 0.1863, 0], ["Al", "4a", 0.8248, 0.8248, 0], ["O", "8b", 0.1646, 0.792, 0.9785]], "relaxed_in": "r²SCAN0", "starting_structure": "a measured one from the Crystallography Open Database", "before_relaxation": {"space_group": "P4_12_12", "cell": {"a": 5.159, "c": 6.27}, "sites": [["Li", "4a", 0.1864, 0.1864, 0], ["Al", "4a", 0.8261, 0.8261, 0], ["O", "8b", 0.1631, 0.7903, 0.9774]]}}, "measured": ["Measured at 345 K: a = 5.159 Å and c = 6.270 Å (Wiedemann et al., Chemistry of Materials, 2016; COD 4002659). The relaxed volume is 2.1% smaller. In the measured cell, the relaxed fractional coordinates put every atom within 0.02 Å of its measured place."], "notes_on_the_results": {"notes": ["Relaxed LiAlO₂: space group P4_12_12, 16 atoms in the primitive cell, 10.21 Å³ per atom, 2.68 g/cm³", "Neighbours: Li has 4 O (2 at 1.93 and 2 at 2.03 Å) [LiO₄, with angles of 84, 111 and 123°]. Al has 4 O (2 at 1.74 and 2 at 1.76 Å) [AlO₄ tetrahedron, angles 101 to 112°]. O has 2 Al at 1.74 and 1.76 Å and 2 Li at 1.93 and 2.03 Å. The shortest Li–Al distance is 2.62 Å, Li–Li 3.07 Å and Al–Al 3.09 Å.", "Formation energy: −3.013 eV per atom, from bcc Li (space group Im-3m), fcc Al (space group Fm-3m) and O₂ molecules.", "Magnetism: no moments.", "r²SCAN had relaxed the crystal to 10.39 Å³ per atom.", "Band gap (r²SCAN0): 7.83 eV, direct, at Γ. On this structure r²SCAN's gap is 5.62 eV, and direct."]}, "run_times": {"this_calculation": ["r²SCAN single point, 4 runs (16 atoms): from 7 s (3×3×3 k-mesh) to 19 s (64 k-points, spin-polarised) on 4 vCPUs (Intel Xeon), summing to 57 s.", "r²SCAN relaxation (16 atoms, 64 k-points, 4 steps): 13 s on 4 vCPUs (Intel Xeon).", "r²SCAN0 relaxation (16 atoms, 3×3×3 k-mesh, 6 steps): 37 s on 16 vCPUs (Intel Xeon).", "r²SCAN single point with band energies, 2 runs (16 atoms, 64 k-points): 9 s (bands at 58 k-points) and 13 s (bands at 3 k-points) on 4 vCPUs.", "r²SCAN0 single point (16 atoms, 32 k-points): 8 s on 16 vCPUs (AMD EPYC).", "Together these used 18 vCPU-minutes."]}}